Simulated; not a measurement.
{"formula": "C6H8MnN2O4S", "space_group": "Cmcm", "property": "electric field gradients and quadrupole couplings", "method": {"name": "r²SCAN+rVV10", "program": "dft", "known_error": "In our tests on 74 crystals, none a known magnet or with a U, 83 quadrupole couplings lay typically 10% from the measured ones, but small ones can be far off, and in four salts with nearly degenerate d orbitals Fe's Mössbauer splittings were mostly 1.6 to 3 times too large."}, "notes": ["The gradients are for atoms at rest. Vzz is the tensor's principal value of largest size. A coupling is the size of eQVzz/h, for the isotope's tabulated quadrupole moment Q (Stone, IAEA, INDC(NDS)-0833, 2021). A site's number counts its element's sites in the structure's order.", "The gradients are those of the magnetic state, whose order, uneven filling of the orbitals or slight distortion can give a site a gradient or an asymmetry that the structure's symmetry forbids. Where it makes a site's atoms differ, the largest is given. An NQR line leaves out the hyperfine field of that order, which would split it.", "Our tests had no ²H, and no ¹⁴N in a molecule. Where water or a CH₃, NH₃ or NH₄ group turns, a measured coupling is an average, and can be far smaller.", "The remaining notes are on the crystal's structure and ground state.", "Without a U, the gap in r²SCAN+rVV10 of a compound with moments on an open d shell can be several times too narrow.", "r²SCAN+rVV10 can choose the wrong magnetic order, or give one to a crystal that really has none."], "caution": "Some of these results are doubtful; see the notes after them.", "values": {"sites": {"N": {"Vzz_1e21_V_per_m2": -6.75, "asymmetry": 0.32, "isotope": "14N", "quadrupole_coupling_size_MHz": 3.33, "highest_NQR_line_MHz": 2.77}, "H1": {"Vzz_1e21_V_per_m2": 3.41, "asymmetry": 0.11, "isotope": "2H", "quadrupole_coupling_size_MHz": 0.235, "highest_NQR_line_MHz": 0.183}, "H2": {"Vzz_1e21_V_per_m2": 2.83, "asymmetry": 0.08, "isotope": "2H", "quadrupole_coupling_size_MHz": 0.196, "highest_NQR_line_MHz": 0.151}, "Mn": {"Vzz_1e21_V_per_m2": -1.97, "asymmetry": 0.84, "Vzz_axis": "along a (towards a neighbouring O)", "isotope": "55Mn", "quadrupole_coupling_size_MHz": 15.7, "highest_NQR_line_MHz": 4.27}, "C1": {"Vzz_1e21_V_per_m2": -2.78, "asymmetry": 0.22}, "C2": {"Vzz_1e21_V_per_m2": 2.26, "asymmetry": 0.16}, "O1": {"Vzz_1e21_V_per_m2": 12.8, "asymmetry": 0.11, "isotope": "17O", "quadrupole_coupling_size_MHz": 7.93, "highest_NQR_line_MHz": 2.37}, "O2": {"Vzz_1e21_V_per_m2": 13.9, "asymmetry": 0.02, "isotope": "17O", "quadrupole_coupling_size_MHz": 8.6, "highest_NQR_line_MHz": 2.58}, "S": {"Vzz_1e21_V_per_m2": -0.77, "asymmetry": 0.78, "isotope": "33S", "quadrupole_coupling_size_MHz": 1.29, "highest_NQR_line_MHz": 0.709}}}, "structure": {"cell": {"a": 6.567, "b": 7.29, "c": 16.529}, "sites": [["N", "8f", 0, 0.2129, 0.1422], ["H", "16h", 0.1259, 0.2936, 0.1472], ["H", "16h", 0.1746, 0.4015, 0.5618], ["Mn", "4c", 0, 0.0282, 0.25], ["C", "8f", 0, 0.109, 0.0692], ["C", "16h", 0.1834, 0.054, 0.0346], ["O", "8f", 0, 0.242, 0.6779], ["O", "8g", 0.1804, 0.5143, 0.25], ["S", "4c", 0, 0.637, 0.25]], "relaxed_in": "r²SCAN+rVV10", "starting_structure": "a measured one from the Crystallography Open Database"}, "ground_state": {"method": "r²SCAN+rVV10", "program": "dft", "energy_above_hull_meV_per_atom": 147, "magnetic_order": "antiferromagnetic"}, "notes_on_the_results": {"notes": ["By Löwdin's projections, Mn's d orbitals hold 5.24 electrons, and dxy + dx²−y² − (dxz + dyz)/2 − dz² is 0.00, with z along the axis of Vzz. These counts move charge from anions to cations, so they compare only between sites with like neighbours, and to about 0.03 electron. A positive imbalance makes Vzz more positive, but uneven p orbitals, which aren't counted, often outweigh it.", "Where the asymmetry is near 1, Vzz's sign and axis say little."]}, "run_times": {"this_property": ["r²SCAN+rVV10 single point with electric field gradients (88 atoms, 64 k-points, spin-polarised): 2.9 min on 16 vCPUs (AMD EPYC).", "r²SCAN+rVV10 single point (88 atoms, 64 k-points, spin-polarised): 3.7 min on 16 vCPUs (AMD EPYC).", "Together these used 1.8 vCPU-hours."]}}